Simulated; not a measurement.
{"formula": "Tm2Ni2Sn", "space_group": "P4/mbm", "property": "surface energy and work function", "of": {"face": "(1 1 0)", "terminations": ["Tm, with 2 Sn at 0.79 Å beneath it as cut", "Ni, with Tm2Ni2 at 1.24 Å beneath it as cut"]}, "method": {"name": "r²SCAN on a slab", "program": "our DFT code", "known_error": "In our r²SCAN tests, work functions were 0.2 eV too low on average and up to 0.7 (37 faces of 16 crystals), and five elements' mean surface energies within 21% of measurement; compounds' are untested."}, "notes": ["The slab has no spin, so any moment that Ni would take up at the face is left out.", "The surface stress is rough: in our test on one face of a metal, it went from 0.8 to 1.9 N/m with the mesh and the thickness.", "The cut breaks 16.4 Tm–Ni (2.77 to 2.80 Å), 10.9 Ni–Sn (2.88 Å), 10.9 Tm–Sn (3.22 Å) and 2.7 Tm–Tm (3.54 Å) bonds per nm², for the two new faces together.", "The slab's two sides differ, so its energy and stress are their means, and any pair of numbers is in the order of the terminations.", "The slab is bare and stoichiometric. A learned potential (PET-OMat) chose its cut and starting positions, from which r²SCAN relaxed it, with its middle held. A reconstruction may have been missed, and no other thickness was tried.", "The values leave out spin–orbit coupling.", "The remaining notes are on the crystal's structure and ground state.", "A real form can lie above another if it is made at high pressure or temperature. DFT can also misrank two forms, as r²SCAN puts rutile above anatase, and hcp Co above bcc.", "Tm is calculated as trivalent, with its 4f electrons held in the core, so their moment and levels are left out. Its PAW file is pslibrary's, regenerated with an added f projector that was set by agreement with VASP.", "The ground state's values with spin–orbit coupling are our DFT code's without it, plus the changes that VASP finds in r²SCAN, since our DFT code can't add it with our PAW files that hold 4f electrons in the core."], "values": {"mean_surface_energy_J_per_m2": 1.45, "work_function_eV": [3.44, 4.01], "mean_tensile_surface_stress_averaged_over_directions_N_per_m": 0.9, "outer_atoms_move_out_from_slab_middle_A": [{"Tm": -0.21}, {"Ni": -0.17}]}, "structure": {"cell": {"a": 7.244, "c": 3.574}, "sites": [["Tm", "4g", 0.1726, 0.6726, 0], ["Ni", "4h", 0.3792, 0.8792, 0.5], ["Sn", "2b", 0, 0, 0.5]], "relaxed_in": "r²SCAN", "starting_structure": "a calculated one from the Materials Project", "slab": {"atoms": 30, "thickness_A": 15.4, "surface_cell": {"a": 3.57, "b": 10.25, "gamma": 90.0}}}, "ground_state": {"method": "r²SCAN", "program": "our DFT code", "energy_above_hull_meV_per_atom": 18, "magnetic_order_without_4f_moments": "none"}, "notes_on_the_results": {"notes": ["Another cut of this face gives 1.49 J/m².", "The remaining notes are on the crystal's structure and ground state.", "The crystal lies 18 meV per atom above another structure of this formula, one built by analogy with a form of Tm₂Ni₂Pb, in space group Cmmm."]}, "run_times": {"this_property": ["The learned potential PET-OMat, first guess at the structure, which DFT may not use (10 atoms): 14 s on 4 vCPUs (Intel Xeon).", "The learned potential PET-OMat, screening and relaxations of candidate slabs, 3 runs (at most 112 atoms): from 37 s (1 face) to 3.8 min (10 faces) on 16 vCPUs, summing to 5.7 min.", "Our DFT code, r²SCAN relaxation in a fixed cell, 4 runs (cell with vacuum): from 40 s (20 atoms, 55 k-points, 4 steps) to 3.1 min (50 atoms, 20 k-points, 6 steps) on 16 vCPUs (Intel Xeon), summing to 7.3 min.", "Our DFT code, r²SCAN single point, 7 runs: from 31 s (10 atoms, 1,152 k-points) to 5.0 min (50 atoms, 48 k-points, cell with vacuum) on 16 vCPUs (Intel Xeon), summing to 13 min.", "Together these used 6.8 vCPU-hours.", "These runs were for 4 cuts of its faces together."]}}